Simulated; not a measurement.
{"formula": "Mg3CrN4", "space_group": "Pmn2_1", "property": "electronic permittivity and Born charges", "method": {"name": "HSE06 perturbation theory, with the ions held, on the structure from r²SCAN", "program": "dft", "known_error": "In our tests of HSE06 on 19 crystals without moments, the electronic permittivity was typically 2% from the measured one, and at worst 35% too low."}, "notes": ["The indices and the reflectance, at normal incidence, hold well below the gap and above the vibrations, and the polarisability is by Clausius and Mossotti's relation. A single permittivity is a mean over directions, and the single index and the reflectance follow from the mean electronic permittivity. The principal indices are listed lowest first, and the birefringence is their spread.", "Tensors have x along a and y in the plane of a and b, and a Born tensor is that of the atom at its site's listed position, with a row for each direction of the field. An element's sites are numbered in the structure's order.", "The structure's stability wasn't tested in HSE06.", "The remaining notes are on the crystal's structure and ground state.", "The gap in r²SCAN is typically 20 to 30% too narrow, by our tests."], "structure": {"cell": {"a": 6.556, "b": 5.678, "c": 5.147}, "sites": [["Mg", "2a", 0, 0.1525, 0], ["Mg", "4b", 0.247, 0.3282, 0.4983], ["Cr", "2a", 0, 0.8259, 0.4885], ["N", "2a", 0, 0.1176, 0.5916], ["N", "2a", 0, 0.8214, 0.1561], ["N", "4b", 0.2215, 0.6821, 0.5934]], "relaxed_in": "r²SCAN", "starting_structure": "a calculated one from the Alexandria database"}, "values": {"electronic_permittivity": 5.11, "refractive_index": 2.26, "principal_refractive_indices": [2.213, 2.271, 2.294], "birefringence": 0.081, "reflectance_below_the_gap": 0.149, "electronic_polarisability_Å3_per_formula_unit": 13.2, "electronic_permittivity_tensor": [[5.26, 0, 0], [0, 4.9, 0], [0, 0, 5.16]], "born_charges_e": [{"site": "Mg1", "mean": 2.16, "tensor": [[2.71, 0, 0], [0, 1.48, 0.14], [0, -0.69, 2.28]]}, {"site": "Mg2", "mean": 2.17, "tensor": [[1.81, -0.38, -0.36], [0.44, 2.47, 0.07], [0.57, -0.34, 2.23]]}, {"site": "Cr", "mean": 3.17, "tensor": [[3.58, 0, 0], [0, 2.71, 0.02], [0, 0.11, 3.23]]}, {"site": "N1", "mean": -2.32, "tensor": [[-1.38, 0, 0], [0, -3.8, -0.82], [0, -0.83, -1.78]]}, {"site": "N2", "mean": -2.28, "tensor": [[-1.21, 0, 0], [0, -1.04, -0.01], [0, -0.1, -4.6]]}, {"site": "N3", "mean": -2.53, "tensor": [[-3.66, 1.46, -0.9], [0.87, -2.14, 0.41], [-0.81, 0.36, -1.79]]}]}, "ground_state": {"method": "r²SCAN", "program": "dft", "energy_above_hull_meV_per_atom": 0, "magnetic_order": "none"}, "run_times": {"this_property": ["HSE06 single point (16 atoms, 24 k-points): 31 s on 16 vCPUs (Intel Xeon).", "HSE06 DFPT permittivity and Born charges with their ground state (16 atoms, 24 k-points, further k-points of its own for the field's response): 68 s on 16 vCPUs (AMD EPYC).", "Together these used 26 vCPU-minutes."]}}